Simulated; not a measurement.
{"material": "AlN with Ca on 8.33% of the cation sites and Zr on 8.33% of the cation sites, as a (0001) film at +3% biaxial strain", "series": ["AlN with 4 X on cation sites and 4 Zr on cation sites, in a cell of 48 formula units, as a film at +3% strain: the element X changes", "AlN with 4 Ca on cation sites and 4 X on cation sites, in a cell of 48 formula units, as a film at +3% strain: the element X changes", "AlN with 4 Ca on cation sites and 4 Zr on cation sites, in a cell of 48 formula units, as a film: the strain changes", "AlN with n Ca on cation sites and n Zr on cation sites, in a cell of 48 formula units, as a film at +3% strain: the number n changes"], "method": "Plane-wave PAW DFT in our DFT code, with static nuclei, in a neutral periodic cell of 48 formula units, Al40Ca4Zr4N48. Structures were searched with the learned potential PET-MAD, which also proposed the steps, and relaxed on r²SCAN+rVV10's forces at the k-point (¼, ¼, ¼). Values in r²SCAN, PBEsol and LDA are each relaxed again in that functional, on its own lattice, and HSE06's are single points on the r²SCAN+rVV10 structures. Energies, gaps and charges are taken on four k-points that include Γ, after a search for lower electronic states, which also tries spin in the main method, and in the others if the gap is narrow. A gap is between the last filled and the first empty level there, a defect's included. The smooth cutoff is centred at 570 eV, or 510 eV in HSE06. The film is a bulk cell with no surfaces, whose plane is held at this strain from the same composition's stress-free wurtzite phase (positive is tensile). Its height is free. The cations are in one fixed quasi-random arrangement. Coordinations are Hoppe's effective ones, with their weighted bond lengths. The dopants' and vacancies' sites aren't searched again in the reversed state, so it can differ in energy. Uniform reversal is a climbing elastic band on which the columns of atoms along c are held in step. The atoms are otherwise free. A barrier is its top over the starting state. That top wasn't tested for a second unstable direction, so a lower way may lie beside it. The polarisation is half the charge that a reversal moves along c, by Berry phases. Those phases, and the images' and the reversed state's energies, are at (¼, ¼, ¼). The steepest slope is the field along c at which the band's own path would run downhill throughout. Nothing is relaxed in a field, so it only estimates the intrinsic coercive field. Real films switch by nuclei and moving walls, at lower fields. The free path holds no atoms, and its barrier depends on the cell's size. It was searched with PET-MAD, on which its way between the saddles rests. The other methods have only the saddle that is highest in the main one.", "known_errors": ["The checks against measurements give mean differences, for r²SCAN+rVV10 unless another method is named. Our marks were set beforehand. A value's is in brackets, and changes between compositions or stresses have to be within 50% of their size, with 80% going the right way.", "The polarisation, against the remanent one of AlScN, AlBN, AlYN, AlGdN, GaScN and ZnMgO films: 7% off on 15 values (mark 10%); the changes are 37% off; 6 of 6 go the right way. This met our marks.", "The steepest slope of a uniform reversal's energy against its polarisation, in stress-free cells, against alloy films' coercive fields: 4.0 times as large on 9 values (mark 50%). This missed our marks. In clamped AlScN it's 6 times. Films switch by nuclei and moving walls.", "That slope's relative changes, against those of coercive fields: the changes are 39% off; 12 of 14 go the right way. This met our marks.", "Barriers have no measured values. Other dopants weren't checked, nor the effects of vacancies.", "VASP's r²SCAN+rVV10 differs by 1% on 6 barriers (of 228 meV per formula unit on average).", "In undoped crystals, on 24 barriers (of 409 meV per formula unit on average), the differences from the RPA are 3% for r²SCAN+rVV10, 4% for r²SCAN, 8% for PBEsol, 4% for LDA and 2% for HSE06.", "The free path is searched twice, the second time harder, and the lower sound one is kept. ", "Our DFT code warns that the Berry phases' mesh is coarse, but 2×2×4 k-points changed 7 polarisations by 0.2% at most.", "Another quasi-random arrangement of the dopants changed 12 uniform barriers by 4% on average, and 19 meV per formula unit at most."], "starting_state": {"r²SCAN+rVV10": {"a_A": 3.303, "c_A": 4.916, "c_over_a": 1.488, "mean_u": 0.3983, "least_and_most_buckling_of_a_column_A": [0.16, 0.6], "volume_per_cation_site_A3": 23.22, "by_element": {"Al": {"coordination": 3.9, "bond_A": 1.926, "bader_charge_e": 2.49}, "Ca": {"coordination": 4.2, "bond_A": 2.293, "bader_charge_e": 1.45}, "Zr": {"coordination": 4.1, "bond_A": 2.096, "bader_charge_e": 2.31}, "N": {"coordination": 3.7, "bond_A": 1.944, "bader_charge_e": -2.39}}, "mean_stress_in_the_plane_GPa": 9.9}, "gap_eV": {"r²SCAN+rVV10": 2.59, "HSE06": 3.41}}, "uniform_reversal": {"by the layered hexagonal structure": {"motion": "Each buckled layer flattens, and buckles the other way.", "polarisation_uC_per_cm2": {"r²SCAN+rVV10": 105.5, "r²SCAN": 106.0, "PBEsol": 103.0, "LDA": 103.7}, "steepest_slope_as_a_field_there_and_back_MV_per_cm": {"r²SCAN+rVV10": [19.1, 18.8], "r²SCAN": [19.8, 19.4], "PBEsol": [15.8, 15.4], "LDA": [15.8, 15.5]}, "r²SCAN+rVV10": {"anions'_mean_travel_against_the_cations_A": 0.99, "effective_charge_of_an_anion_over_that_travel_e": -3.09, "images": {"charge_switched_uC_per_cm2": [0.0, 7.5, 17.3, 30.4, 49.2, 75.3, 106.9, 133.6, 159.1, 178.9, 192.7, 203.0, 211.0], "largest_force_left_eV_per_A": 0.03}}, "top": {"r²SCAN+rVV10": {"a_A": 3.303, "c_A": 4.407, "c_over_a": 1.334, "mean_u": 0.5006, "least_and_most_buckling_of_a_column_A": [-0.01, 0.04], "volume_per_cation_site_A3": 20.81, "by_element": {"Al": {"coordination": 4.0, "bond_A": 1.911, "bader_charge_e": 2.51}, "Ca": {"coordination": 4.8, "bond_A": 2.203, "bader_charge_e": 1.37}, "Zr": {"coordination": 4.6, "bond_A": 2.08, "bader_charge_e": 2.31}, "N": {"coordination": 3.9, "bond_A": 1.932, "bader_charge_e": -2.4}}, "mean_stress_in_the_plane_GPa": -10.2}, "gap_eV": {"r²SCAN+rVV10": 1.94, "HSE06": 2.67}}}}, "lowest_free_path_found": {"search": "PET-MAD relaxed 10 paths, towards 1 reversed state. The one that was kept, by its r²SCAN+rVV10 top, began as the route by the layered hexagonal structure, taken by single columns. It has 18 high summits in PET-MAD, of which r²SCAN+rVV10 refined 1.", "r²SCAN+rVV10": {"barrier_eV_per_cell": 2.84, "barrier_over_the_lowest_uniform_one": 0.33, "columns_at_the_top": {"under a fifth of the way": 7, "on their way": 2, "over four fifths of the way": 15}}, "top": {"r²SCAN+rVV10": {"a_A": 3.303, "c_A": 4.93, "c_over_a": 1.493, "mean_u": 0.5329, "least_and_most_buckling_of_a_column_A": [-0.61, 0.59], "volume_per_cation_site_A3": 23.29, "by_element": {"Al": {"coordination": 3.9, "bond_A": 1.917, "bader_charge_e": 2.49}, "Ca": {"coordination": 4.2, "bond_A": 2.291, "bader_charge_e": 1.45}, "Zr": {"coordination": 4.2, "bond_A": 2.103, "bader_charge_e": 2.32}, "N": {"coordination": 3.7, "bond_A": 1.937, "bader_charge_e": -2.39}}, "mean_stress_in_the_plane_GPa": 8.0}, "gap_eV": {"r²SCAN+rVV10": 2.65, "HSE06": 3.46}}}, "r²SCAN+rVV10_structure_at_the_top_by_the_layered_hexagonal_structure": {"cell_A": [[9.908, 0.0, 0.0], [0.0, 11.441, 0.0], [0.0, 0.0, 8.813]], "fractional_positions": {"Al": "0.0023 0.0001 0.9746; 0.1619 0.2450 0.9758; 0.9985 0.1628 0.2218; 0.1622 0.4102 0.2106; 0.9945 0.0000 0.4737; 0.1563 0.2486 0.4716; 0.9974 0.1648 0.7262; 0.1562 0.4054 0.7363; 0.0036 0.5026 0.9636; 0.1592 0.7579 0.9596; 0.0035 0.6705 0.2227; 0.1625 0.9233 0.2256; 0.9968 0.5024 0.4857; 0.1566 0.7541 0.4890; 0.9975 0.6665 0.7261; 0.1590 0.9238 0.7223; 0.3273 0.9996 0.9741; 0.4989 0.2470 0.9765; 0.3297 0.1709 0.2186; 0.5003 0.4071 0.2180; 0.5049 0.2460 0.4721; 0.3280 0.1651 0.7299; 0.3309 0.4928 0.9689; 0.5002 0.7527 0.9525; 0.4979 0.9265 0.2261; 0.5076 0.7544 0.4967; 0.5030 0.9247 0.7228; 0.8343 0.2511 0.9615; 0.6669 0.1640 0.2243; 0.6735 0.9979 0.4748; 0.8328 0.2463 0.4867; 0.6680 0.1612 0.7246; 0.8403 0.4172 0.7256; 0.6693 0.5020 0.9575; 0.8426 0.7497 0.9631; 0.8391 0.9199 0.2229; 0.6734 0.5018 0.4933; 0.8401 0.7543 0.4864; 0.6784 0.6734 0.7251; 0.8383 0.9183 0.7261", "Ca": "0.3315 0.0081 0.4749; 0.5118 0.4038 0.7309; 0.3302 0.6697 0.7269; 0.6683 0.9995 0.9747", "Zr": "0.3273 0.6693 0.2208; 0.3279 0.4832 0.4824; 0.8375 0.4132 0.2243; 0.6695 0.6734 0.2250", "N": "0.9993 0.0039 0.2242; 0.1580 0.2482 0.2164; 0.9965 0.1646 0.4768; 0.1425 0.4080 0.4702; 0.9969 0.0048 0.7252; 0.1596 0.2448 0.7322; 0.9945 0.1659 0.9725; 0.1620 0.4130 0.9768; 0.0123 0.5087 0.2226; 0.1554 0.7600 0.2211; 0.9991 0.6633 0.4779; 0.1447 0.9100 0.4715; 0.0021 0.4999 0.7280; 0.1425 0.7637 0.7289; 0.0017 0.6637 0.9722; 0.1630 0.9196 0.9782; 0.3296 0.0053 0.2129; 0.5009 0.2442 0.2230; 0.3287 0.2006 0.4701; 0.5199 0.4116 0.4623; 0.3268 0.0001 0.7381; 0.4992 0.2193 0.7259; 0.3297 0.1699 0.9794; 0.5013 0.4180 0.9874; 0.3299 0.4841 0.2212; 0.4984 0.7644 0.2261; 0.3320 0.6711 0.4698; 0.5180 0.9104 0.4762; 0.3139 0.4815 0.7218; 0.5239 0.7602 0.7248; 0.3318 0.6622 0.9784; 0.4785 0.9077 0.9738; 0.6702 0.9994 0.2374; 0.8350 0.2393 0.2284; 0.6701 0.1662 0.4721; 0.8352 0.4165 0.4804; 0.6752 0.9997 0.7118; 0.8330 0.2524 0.7212; 0.6696 0.1891 0.9775; 0.8387 0.4183 0.9703; 0.6578 0.4961 0.2222; 0.8477 0.7560 0.2286; 0.6725 0.6662 0.4790; 0.8367 0.9152 0.4740; 0.6924 0.5134 0.7292; 0.8389 0.7528 0.7217; 0.6712 0.6697 0.9713; 0.8566 0.9048 0.9759"}}, "run_times": ["one route's r²SCAN+rVV10 relaxations and elastic bands in our DFT code, with starts and steps from PET-MAD (96 atoms): 662 s on 8 vCPUs (AMD EPYC 9755).", "a search for paths with PET-MAD, and its r²SCAN+rVV10 saddles in our DFT code, 2 runs (96 atoms): 2,357 to 7,871 s each on 16 vCPUs (AMD EPYC 9755, Intel Xeon 6975P-C).", "r²SCAN+rVV10 single points in our DFT code, with a search for lower electronic states and Bader charges (96 atoms): 392 s on 8 vCPUs (AMD EPYC 9755).", "the phases, bands and saddle relaxed again in r²SCAN, in our DFT code, with steps from PET-MAD (96 atoms): 491 s on 8 vCPUs (AMD EPYC 9755).", "r²SCAN single points in our DFT code, with a search for lower electronic states (96 atoms): 231 s on 8 vCPUs (AMD EPYC 9755).", "the phases, bands and saddle relaxed again in PBEsol, in our DFT code, with steps from PET-MAD (96 atoms): 383 s on 8 vCPUs (AMD EPYC 9755).", "PBEsol single points in our DFT code, with a search for lower electronic states (96 atoms): 50 s on 8 vCPUs (AMD EPYC 9755).", "the phases, bands and saddle relaxed again in LDA, in our DFT code, with steps from PET-MAD (96 atoms): 350 s on 8 vCPUs (AMD EPYC 9755).", "LDA single points in our DFT code, with a search for lower electronic states (96 atoms): 44 s on 8 vCPUs (AMD EPYC 9755).", "HSE06 single points in our DFT code, with a search for lower electronic states (96 atoms): 26 s on one H100.", "r²SCAN+rVV10 single points in our DFT code, with a search for lower electronic states and Berry phases (96 atoms): 382 s on 8 vCPUs (AMD EPYC 9755).", "r²SCAN single points in our DFT code, with a search for lower electronic states and Berry phases (96 atoms): 349 s on 8 vCPUs (AMD EPYC 9755).", "PBEsol single points in our DFT code, with a search for lower electronic states and Berry phases (96 atoms): 101 s on 8 vCPUs (AMD EPYC 9755).", "LDA single points in our DFT code, with a search for lower electronic states and Berry phases (96 atoms): 101 s on 8 vCPUs (AMD EPYC 9755)."]}